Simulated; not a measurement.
{"formula": "La2Ni4PtSb3", "space_group": "P-4m2", "property": "electric field gradients and quadrupole couplings", "method": {"name": "r²SCAN", "program": "our DFT code", "known_error": "These runs use's own PAW data, which differ from the ground state's."}, "notes": ["The gradients are for atoms at rest. Vzz is the tensor's principal value of largest size. A coupling is the size of eQVzz/h, for the isotope's tabulated quadrupole moment Q (Stone, IAEA, INDC(NDS)-0833, 2021). A site's number counts its element's sites in the structure's order.", "Spin–orbit coupling is left out, which can move the gradients at and beside Pt and Sb. In our tests it moved some heavy elements' by next to nothing, and Bi's in Bi₂Se₃ by over half.", "We haven't compared a gradient at Pt with measurement, so the known error doesn't cover it."], "structure": {"cell": {"a": 4.387, "c": 10.099}, "sites": [["La", "2g", 0, 0.5, 0.2506], ["Ni", "1a", 0, 0, 0], ["Ni", "1b", 0.5, 0.5, 0], ["Ni", "2g", 0, 0.5, 0.6253], ["Pt", "1c", 0.5, 0.5, 0.5], ["Sb", "1d", 0, 0, 0.5], ["Sb", "2g", 0, 0.5, 0.873]], "relaxed_in": "r²SCAN", "starting_structure": "a calculated one from the Alexandria database"}, "values": {"sites": {"La": {"Vzz_1e21_V_per_m2": 0.8, "asymmetry": 0.21, "isotope": "139La", "quadrupole_coupling_size_MHz": 4.0, "highest_NQR_line_MHz": 0.854}, "Ni1": {"Vzz_1e21_V_per_m2": 0.14, "asymmetry": 0.0, "isotope": "61Ni", "quadrupole_coupling_size_MHz": 0.549, "highest_NQR_line_MHz": 0.275}, "Ni2": {"Vzz_1e21_V_per_m2": 0.82, "asymmetry": 0.0, "isotope": "61Ni", "quadrupole_coupling_size_MHz": 3.2, "highest_NQR_line_MHz": 1.6}, "Ni3": {"Vzz_1e21_V_per_m2": 2.73, "asymmetry": 0.32, "isotope": "61Ni", "quadrupole_coupling_size_MHz": 10.7, "highest_NQR_line_MHz": 5.43}, "Pt": {"Vzz_1e21_V_per_m2": 10.0, "asymmetry": 0.0, "Vzz_axis": "along c"}, "Sb1": {"Vzz_1e21_V_per_m2": -14.3, "asymmetry": 0.0, "isotope": "121Sb", "quadrupole_coupling_size_MHz": 188, "highest_NQR_line_MHz": 56.4}, "Sb2": {"Vzz_1e21_V_per_m2": 1.65, "asymmetry": 0.03, "isotope": "121Sb", "quadrupole_coupling_size_MHz": 21.6, "highest_NQR_line_MHz": 6.49}}}, "ground_state": {"method": "r²SCAN", "program": "our DFT code", "energy_above_hull_meV_per_atom": 51, "magnetic_order": "none"}, "notes_on_the_results": {"notes": ["By Löwdin's projections in our DFT code, Pt's d orbitals hold 9.13 electrons, and dxy + dx²−y² − (dxz + dyz)/2 − dz² is 0.00, with z along the axis of Vzz. These counts move charge from anions to cations, so they compare only between sites with like neighbours, and to about 0.03 electron. A positive imbalance makes Vzz more positive, but uneven p orbitals, which aren't counted, often outweigh it.", "The gradient at Pt is what is left of large parts that cancel.", "The gradient at Ni1, Ni2 and Ni3 is less sure than the known error says. In our repeats of gradients over 0.3 × 10²¹ V/m² that passed our other checks, our DFT code's and VASP's sizes differed by over a quarter at 17 of 48 sites of Ni, against 4% of the sites of most other elements.", "At La, Ni1, Ni2, Ni3, Sb1 and Sb2, a coarser mesh of k-points may change the gradient by up to a quarter, or by 0.04 × 10²¹ V/m² where it is small."]}, "run_times": {"this_property": ["Our DFT code, r²SCAN single point with electric field gradients (10 atoms, 2,028 k-points): 3.9 min on 4 vCPUs (Intel Xeon).", "Our DFT code, r²SCAN single point with electric field gradients on a coarser k-mesh as a check (10 atoms, 968 k-points): 74 s on 4 vCPUs (Intel Xeon).", "Our DFT code, r²SCAN single point (10 atoms, 486 k-points): 64 s on 4 vCPUs (AMD EPYC).", "Together these used 25 vCPU-minutes."]}}